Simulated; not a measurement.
{"formula": "Mg4PtCu", "space_group": "I422", "property": "electric field gradients and quadrupole couplings", "method": {"name": "r²SCAN", "program": "dft", "known_error": "These runs use's own PAW data, which differ from the ground state's."}, "notes": ["The gradients are for atoms at rest. Vzz is the tensor's principal value of largest size. A coupling is the size of eQVzz/h, for the isotope's tabulated quadrupole moment Q (Stone, IAEA, INDC(NDS)-0833, 2021).", "Spin–orbit coupling is left out, which can move the gradients at and beside Pt. In our tests it moved some heavy elements' by next to nothing, and Bi's in Bi₂Se₃ by over half.", "We haven't compared a gradient at Pt with measurement, so the known error doesn't cover it."], "caution": "Some of these results are doubtful; see the notes after them.", "values": {"sites": {"Mg": {"Vzz_1e21_V_per_m2": -2.37, "asymmetry": 0.45, "isotope": "25Mg", "quadrupole_coupling_size_MHz": 11.4, "highest_NQR_line_MHz": 3.29}, "Pt": {"Vzz_1e21_V_per_m2": -21.3, "asymmetry": 0.0, "Vzz_axis": "along c (towards a neighbouring Cu)"}, "Cu": {"Vzz_1e21_V_per_m2": -7.71, "asymmetry": 0.0, "isotope": "63Cu", "quadrupole_coupling_size_MHz": 41.0, "highest_NQR_line_MHz": 20.5}}}, "structure": {"cell": {"a": 6.409, "c": 5.303}, "sites": [["Mg", "8j", 0.3285, 0.8285, 0.25], ["Pt", "2a", 0, 0, 0], ["Cu", "2b", 0, 0, 0.5]], "relaxed_in": "r²SCAN", "starting_structure": "a calculated one from the Alexandria database"}, "ground_state": {"method": "r²SCAN", "program": "dft", "energy_above_hull_meV_per_atom": 23, "magnetic_order": "none"}, "notes_on_the_results": {"notes": ["By Löwdin's projections in the DFT code, Pt's d orbitals hold 9.47 electrons, and dxy + dx²−y² − (dxz + dyz)/2 − dz² is +0.10, with z along the axis of Vzz. These counts move charge from anions to cations, so they compare only between sites with like neighbours, and to about 0.03 electron. A positive imbalance makes Vzz more positive, but uneven p orbitals, which aren't counted, often outweigh it.", "The gradient at Pt is what is left of large parts that cancel.", "At Mg and Cu, a coarser mesh of k-points may change the gradient by up to a quarter, or by 0.04 × 10²¹ V/m² where it is small."]}, "run_times": {"this_property": ["r²SCAN single point with electric field gradients (6 atoms, 16×16×16 k-mesh): 40 s on 4 vCPUs (Intel Xeon).", "r²SCAN single point with electric field gradients on a coarser k-mesh as a check (6 atoms, 12×12×12 k-mesh): 44 s on 4 vCPUs (Intel Xeon).", "r²SCAN single point (6 atoms, 768 k-points): 22 s on 4 vCPUs (AMD EPYC).", "Together these used 7.1 vCPU-minutes."]}}